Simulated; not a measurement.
{"formula": "Lu(SH)S", "space_group": "Cmc2_1", "property": "one free layer's structure and bands, and the energy to peel it off the crystal", "method": {"name": "r²SCAN+rVV10, with HSE06 for the gap that is marked so", "program": "dft", "known_error": "In our tests its exfoliation energies lay within the wide scatter of measurements for three crystals and 35% under the one measurement for a fourth, the gaps of 11 monolayers were on average a fifth narrower than tunnelling spectra give on a substrate (which itself narrows them), and the ionisation energies of three dichalcogenides were within 0.15 eV of the usual values on a substrate, so that with the narrow gaps their affinities came out 0.4 to 0.6 eV too large, while wide-gap BN's ionisation energy was 1.5 eV too small. Those tests were all without HSE06."}, "notes": ["The layers touch through hydrogen atoms and may be held by hydrogen bonds, which hold none of the crystals in our tests.", "X lies along the layer's a, and Y along its b.", "The layer's values leave out spin–orbit coupling.", "The shortest contact between the crystal's layers is H–S.", "The layer was relaxed with about 14 Å of vacuum between its images, keeping its symmetry, and wasn't tested for distortions or unstable vibrations. Its cell is converged to about 0.3% by its stress, with any steps made between relaxations in fixed cells.", "The space group and the ground state are the bulk crystal's, as are the sizes of the errors in the later notes, though their warnings about the method hold for the layer too.", "The remaining notes are on the crystal's structure and ground state.", "The gap in r²SCAN+rVV10 is typically 20 to 30% too narrow, by our tests."], "caution": "Some of these results are doubtful; see the notes after them.", "values": {"exfoliation_energy_meV_per_Å2": 12.9, "exfoliation_energy_meV_per_atom": 33, "exfoliation_energy_from_a_better_stacking_meV_per_Å2": 18.5, "layer_band_gap_eV": 2.6, "layer_gap_is_direct": false, "layer_least_direct_gap_eV": 3.04, "layer_valence_top_at": "Γ", "layer_conduction_bottom_at": "a point 0.8 of the way from Γ to X", "layer_band_gap_hse06_eV": 3.24, "layer_ionisation_energy_eV": 6.47, "layer_electron_affinity_eV": 3.88, "layer_magnetic_order": "none", "layer_thickness_between_outermost_nuclei_Å": 6.43, "layer_strain_when_freed_percent": {"least": -0.4, "greatest": -0.1}, "layer_spacing_in_the_crystal_Å": 8.4, "shortest_contact_between_layers_Å": 2.55}, "structure": {"free_layer": {"layer_group_in_its_standard_setting": "pm2_1n", "cell": {"a": 3.906, "b": 5.243, "gamma": 90.0}, "columns": ["element", "x", "y", "height_Å"], "atoms": [["Lu", 0.5, 0.4932, -1.08], ["Lu", 0.0, 0.9932, 1.08], ["H", 0.0, 0.7228, -3.217], ["H", 0.5, 0.2228, 3.217], ["S", 0.0, 0.4723, -2.917], ["S", 0.5, 0.9931, -0.813], ["S", 0.0, 0.4931, 0.813], ["S", 0.5, 0.9722, 2.917]], "relaxed_in": "r²SCAN+rVV10"}, "bulk_crystal": {"cell": {"a": 3.911, "b": 16.796, "c": 5.265}, "sites": [["Lu", "4a", 0, 0.1867, 0], ["H", "4a", 0, 0.4504, 0.2899], ["S", "4a", 0, 0.2013, 0.5013], ["S", "4a", 0, 0.4218, 0.5301]], "relaxed_in": "r²SCAN+rVV10", "starting_structure": "a calculated one, made by putting other elements into a structure from the Materials Project or the Crystallography Open Database and relaxing it with the learned potential PET-OMat"}}, "ground_state": {"method": "r²SCAN+rVV10", "program": "dft", "energy_above_hull_meV_per_atom": 27, "magnetic_order": "none"}, "notes_on_the_results": {"notes": ["By an estimate from runs of rigid layers, whose atoms were then relaxed, the crystal would gain 5.6 meV/Å² by sliding its layers to another stacking.", "Where the edges lie is less sure than the gap, since other valleys may come close.", "In HSE06, by the DFT code, at the same positions and without spin–orbit coupling, the layer's gap is 3.24 eV, indirect by 0.46 eV. The crystal's gap in HSE06 is 3.03 eV."]}, "run_times": {"this_property": ["r²SCAN+rVV10 single point, 31 runs (8 atoms): from 7 s (30 k-points, cell with vacuum) to 22 s (120 k-points) on 4 vCPUs, summing to 6.3 min.", "r²SCAN+rVV10 relaxation in a fixed cell, 5 runs (8 atoms): from 11 s (30 k-points, cell with vacuum, 4 steps) to 27 s (30 k-points, cell with vacuum, 6 steps) on 4 vCPUs, summing to 77 s.", "r²SCAN+rVV10 single point with band energies (8 atoms, 30 k-points, bands at 61 k-points, cell with vacuum): 6 s on 16 vCPUs (AMD EPYC).", "r²SCAN+rVV10 single point with band energies, 2 runs (8 atoms, 30 k-points, cell with vacuum): 9 s (bands at 11 k-points) and 17 s (bands at 16 k-points) on 4 vCPUs.", "HSE06 single point with band energies, 2 runs (8 atoms, bands at 3 k-points): 15 s (30 k-points) and 17 s (72 k-points) on 16 vCPUs (AMD EPYC).", "Together these used 42 vCPU-minutes."]}}